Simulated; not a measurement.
{"material": "TaB on InGaP₂(001)", "family": "metallic compounds on III–V and II–VI semiconductors", "design": {"semiconductor": "InGaP2", "face": "(001)", "contact": "TaB"}, "name": "TaB on InGaP₂(001)", "semiconductor": "InGaP2", "semiconductor_face": "(001)", "contact": "TaB", "contact_structure": "relaxed from COD 2310099", "contact_space_group": "Cmcm", "spin": "none, so any magnetic order is left out", "terminating_element": null, "segregated_element": null, "method": "Periodic cells of alternating semiconductor and contact, each with two interfaces and its own orientation of the contact, which takes the strain. The learned potential PET-MAD chose each cell's endings and arrangement. Our DFT code then relaxed all but the semiconductor's middle in r²SCAN (PAW, 480 eV). A barrier joins r²SCAN's Fermi level to the bulk's HSE06 band edges through the electrostatic potential in that middle, with spin–orbit coupling in the valence edge. It and the interface energy are means of the cell's two interfaces. The interface energy is against the bulk semiconductor and the strained contact, whose strain energy is the learned potential's, at the chemical potentials given, which are in the middle of any range that is left free, and against the pure element for any added atoms. That with no reservoir has each cell at the potentials that favour it least, of those that the two crystals allow with the difference between the two mixed elements held as given. A relaxation has settled once its forces are under 0.12 eV/Å and the next step promises under 0.03 eV, or once they are under 0.35 eV/Å and two steps have gained under 0.03 eV.", "check_against_measurements": {"summary": "This method failed its comparison with measurements on such contacts. Against 47 published barriers of cleanly laid contacts on III–V crystals, nearly all pure metals and two on an antimony-covered face, it was 0.30 eV off (root mean square), and 0.19 eV too low on average. The difference between two contacts on one crystal was 0.22 eV off, which is worse than the 0.17 eV of predicting none, though the difference between two semiconductors under one metal did beat that. These compounds, the ordered alloys and interface energies are unchecked. So these values are this method's, and aren't known to be a real contact's.", "properties": {}}, "notes": ["with one cell, the barrier is that of the arrangement found, and another search could give a different one", "every interface is clean and at 0 K; the search lets the outer 3 to 4 Å of each crystal mix, which for a reactive metal can take up most or all of the contact, as that may be only 11 Å thick", "the search is short and can miss the lowest arrangement, and the barriers have no image lowering or band bending", "the k-mesh is shifted to leave out the zone's centre, so states at a band's very edge aren't sampled; a negative barrier means that the Fermi level lies in the band, and its size is rough", "VASP supplied the band edges' small steps from the k-mesh to the true extrema, and the spin–orbit shift", "the two mixed elements' chemical potentials differ as the energies of formation of InP and GaP do, or as nearly as the contact allows", "InGaP₂ is an ordered crystal, which stands for the alloy with equal parts"], "caution": "Some of these results are doubtful; see the notes after them.", "electron_barrier_eV": 0.97, "hole_barrier_eV": 0.77, "hse06_band_gap_eV": 1.73, "interface_energy_J_per_m2": 1.51, "interface_energy_with_no_reservoir_J_per_m2": 1.84, "values_are": "means over the cells", "cells_without_a_result": 0, "barrier_standard_error_eV": 0.14, "barrier_standard_error_is": "from the 0.14 eV by which such a contact's cells usually scatter", "chemical_potentials_against_the_elements_eV": {"In": -0.35, "Ga": -0.64, "P": -0.35, "Ta": -0.88, "B": -0.88}, "cells": [{"contact_face": "(010)", "contact_strains_percent": [0.3, -3.5], "area_angstrom2": 80.1, "formula": "B47Ga20In20P47Ta48", "electron_barrier_eV": 0.97, "hole_barrier_eV": 0.77, "interface_energy_J_per_m2": 1.51, "k_mesh": [4, 4, 1], "largest_force_eV_per_angstrom": 0.113, "relaxation_settled": true, "thickest_mixed_layer_angstrom": 0.0, "contact_atoms": 95, "contact_atoms_over_3.6_angstrom_from_the_semiconductors": 56, "structure_from_the_learned_potential": {"lattice_angstrom": [[4.002, 8.004, 0.0], [-8.004, 4.002, 0.0], [3.525, 0.417, 37.667]], "species": ["Ta", "Ta", "Ta", "Ta", "Ta", "Ta", "Ta", "Ta", "B", "B", "B", "B", "B", "B", "B", "B", "B", "B", "B", "B", "B", "B", "B", "B", "Ta", "Ta", "Ta", "Ta", "Ta", "Ta", "Ta", "Ta", "P", "P", "P", "P", "P", "P", "In", "In", "In", "In", "In", "P", "P", "P", "P", "P", "Ga", "Ga", "Ga", "Ga", "Ga", "P", "P", "P", "P", "P", "In", "In", "In", "In", "In", "P", "P", "P", "P", "P", "Ga", "Ga", "Ga", "Ga", "Ga", "P", "P", "P", "P", "P", "In", "In", "In", "In", "In", "P", "P", "P", "P", "P", "Ga", "Ga", "Ga", "Ga", "Ga", "P", "P", "P", "P", "P", "In", "In", "In", "In", "In", "P", "P", "P", "P", "P", "Ga", "Ga", "Ga", "Ga", "Ga", "P", "P", "P", "P", "P", "P", "Ta", "Ta", "Ta", "Ta", "Ta", "Ta", "Ta", "Ta", "B", "B", "B", "B", "B", "B", "B", "B", "B", "B", "B", "B", "B", "B", "B", "Ta", "Ta", "Ta", "Ta", "Ta", "Ta", "Ta", "Ta", "Ta", "Ta", "Ta", "Ta", "Ta", "Ta", "Ta", "Ta", "B", "B", "B", "B", "B", "B", "B", "B", "B", "B", "B", "B", "B", "B", "B", "B", "Ta", "Ta", "Ta", "Ta", "Ta", "Ta", "Ta", "Ta"], "cartesian_positions_angstrom": [[-1.515, 6.572, -15.776], [-0.515, 3.561, -15.768], [-4.52, 5.563, -15.768], [-2.53, 9.57, -15.772], [-5.519, 8.562, -15.762], [-7.534, 4.571, -15.763], [-3.527, 2.569, -15.763], [1.476, 7.576, -15.757], [-6.521, 6.56, -15.013], [-3.519, 7.562, -15.009], [-1.523, 1.572, -15.005], [-0.524, 8.576, -15.002], [0.485, 5.578, -14.995], [-2.512, 4.567, -14.992], [-4.529, 10.56, -14.983], [-5.535, 3.568, -14.982], [-2.022, 8.07, -14.108], [-1.001, 5.079, -14.071], [-3.047, 11.06, -14.062], [-4.023, 4.066, -14.053], [-5.008, 7.032, -14.041], [1.983, 6.063, -14.029], [0.966, 9.102, -14.026], [-0.019, 2.066, -13.969], [1.03, 4.067, -13.206], [-2.976, 6.065, -13.21], [-1.069, 10.073, -13.2], [-2.001, 3.082, -13.193], [-6.04, 5.058, -13.186], [2.925, 8.071, -13.178], [-4.038, 9.0, -13.153], [0.004, 7.123, -13.149], [-4.022, 4.072, -11.987], [-0.926, 5.008, -11.929], [-3.112, 11.118, -11.922], [-2.012, 8.059, -11.804], [-5.502, 8.189, -11.207], [1.46, 7.78, -11.177], [-1.977, 2.127, -10.275], [-6.024, 5.867, -10.19], [-2.014, 9.89, -9.773], [-1.984, 6.204, -9.763], [1.994, 5.979, -9.598], [-0.02, 2.003, -8.506], [-3.877, 2.053, -8.426], [-4.109, 5.969, -8.397], [-3.968, 10.014, -8.176], [-0.038, 6.003, -8.164], [-3.996, 4.001, -7.058], [-4.023, 7.947, -6.998], [0.031, 0.093, -7.039], [-0.039, 3.916, -7.036], [0.031, 8.083, -7.011], [-5.982, 4.02, -5.723], [1.97, 3.982, -5.72], [2.034, 8.025, -5.719], [-2.02, 3.982, -5.716], [-1.994, 8.006, -5.718], [-2.001, 10.005, -4.164], [-6.003, 6.003, -4.164], [2.001, 6.003, -4.164], [-2.001, 2.001, -4.164], [-2.001, 6.003, -4.164], [0.0, 10.005, -2.616], [-4.002, 6.003, -2.616], [-4.002, 10.005, -2.616], [0.0, 2.001, -2.616], [0.0, 6.003, -2.616], [-4.002, 4.002, -1.308], [-4.002, 8.004, -1.308], [0.0, 0.0, -1.308], [0.0, 4.002, -1.308], [0.0, 8.004, -1.308], [-6.003, 4.002, 0.0], [2.001, 4.002, 0.0], [2.001, 8.004, 0.0], [-2.001, 4.002, 0.0], [-2.001, 8.004, 0.0], [-2.001, 10.005, 1.549], [-6.003, 6.003, 1.549], [2.001, 6.003, 1.549], [-2.001, 2.001, 1.549], [-2.001, 6.003, 1.549], [0.0, 10.005, 3.098], [-4.002, 6.003, 3.098], [-4.002, 10.005, 3.098], [0.0, 2.001, 3.098], [0.0, 6.003, 3.098], [-4.002, 4.002, 4.406], [-4.002, 8.004, 4.406], [0.0, 0.0, 4.406], [0.0, 4.002, 4.406], [0.0, 8.004, 4.406], [-6.027, 4.031, 5.711], [2.027, 3.96, 5.71], [2.024, 7.961, 5.731], [-2.001, 3.997, 5.695], [-2.023, 8.038, 5.73], [-2.112, 6.006, 7.23], [-1.893, 1.99, 7.233], [2.13, 5.933, 7.277], [-2.132, 10.064, 7.28], [-6.004, 5.997, 7.32], [-0.0, 5.912, 8.608], [-4.006, 2.07, 8.612], [-4.031, 6.062, 8.93], [0.03, 1.919, 8.932], [-4.004, 9.99, 9.022], [0.001, 7.991, 9.724], [-0.2, 4.016, 10.024], [-3.798, 3.968, 10.029], [3.926, 7.958, 10.497], [-3.925, 8.018, 10.502], [-1.698, 7.482, 11.124], [1.702, 8.487, 11.127], [-2.001, 3.981, 11.754], [1.108, 5.084, 11.889], [-5.107, 2.878, 11.893], [-6.003, 5.981, 11.941], [-1.028, 6.014, 13.082], [-2.971, 1.948, 13.084], [-2.027, 8.912, 13.126], [2.029, 7.054, 13.126], [-4.985, 7.988, 13.13], [-4.009, 4.927, 13.133], [0.012, 3.033, 13.134], [-7.02, 3.974, 13.133], [-4.001, 9.984, 13.947], [0.001, 7.983, 13.963], [-3.024, 6.92, 13.964], [-0.976, 1.04, 13.964], [-6.002, 5.981, 13.989], [1.012, 5.01, 13.992], [-5.012, 2.95, 13.993], [-1.504, 7.466, 14.933], [1.505, 8.5, 14.933], [0.499, 1.495, 14.932], [2.52, 5.493, 14.934], [-4.502, 6.467, 14.933], [-2.521, 10.473, 14.936], [-0.432, 4.515, 14.936], [-3.569, 3.448, 14.939], [-1.512, 2.521, 15.653], [-2.488, 5.443, 15.654], [0.511, 6.499, 15.695], [-0.509, 9.468, 15.696], [-3.497, 8.469, 15.697], [3.498, 7.499, 15.698], [-5.517, 4.475, 15.697], [1.517, 3.489, 15.697], [-2.505, 10.483, 17.529], [-1.502, 7.474, 17.522], [1.504, 8.494, 17.522], [2.507, 5.485, 17.529], [-4.496, 6.476, 17.521], [-3.505, 3.482, 17.521], [-0.496, 4.484, 17.52], [0.496, 1.49, 17.519], [-3.499, 8.479, 18.279], [-2.498, 5.477, 18.276], [0.505, 6.485, 18.276], [1.505, 3.482, 18.278], [-5.505, 4.483, 18.278], [-0.502, 9.483, 18.277], [-1.501, 2.489, 18.275], [3.503, 7.489, 18.278], [-2.0, 8.982, 19.314], [-0.999, 5.981, 19.313], [2.003, 6.987, 19.313], [-4.999, 7.982, 19.315], [-4.001, 4.982, 19.315], [-3.001, 1.985, 19.312], [0.0, 2.985, 19.313], [-7.003, 3.986, 19.313], [-2.999, 6.98, 20.066], [-2.002, 3.984, 20.07], [1.004, 4.983, 20.068], [-6.003, 5.985, 20.068], [-5.004, 2.984, 20.065], [0.002, 7.984, 20.06], [-0.999, 0.987, 20.06], [-3.996, 9.986, 20.065]]}, "structure_relaxed_in_r2scan": {"lattice_angstrom": [[4.002, 8.004, 0.0], [-8.004, 4.002, 0.0], [3.52, 0.432, 37.708]], "species": ["Ta", "Ta", "Ta", "Ta", "Ta", "Ta", "Ta", "Ta", "B", "B", "B", "B", "B", "B", "B", "B", "B", "B", "B", "B", "B", "B", "B", "B", "Ta", "Ta", "Ta", "Ta", "Ta", "Ta", "Ta", "Ta", "P", "P", "P", "P", "P", "P", "In", "In", "In", "In", "In", "P", "P", "P", "P", "P", "Ga", "Ga", "Ga", "Ga", "Ga", "P", "P", "P", "P", "P", "In", "In", "In", "In", "In", "P", "P", "P", "P", "P", "Ga", "Ga", "Ga", "Ga", "Ga", "P", "P", "P", "P", "P", "In", "In", "In", "In", "In", "P", "P", "P", "P", "P", "Ga", "Ga", "Ga", "Ga", "Ga", "P", "P", "P", "P", "P", "In", "In", "In", "In", "In", "P", "P", "P", "P", "P", "Ga", "Ga", "Ga", "Ga", "Ga", "P", "P", "P", "P", "P", "P", "Ta", "Ta", "Ta", "Ta", "Ta", "Ta", "Ta", "Ta", "B", "B", "B", "B", "B", "B", "B", "B", "B", "B", "B", "B", "B", "B", "B", "Ta", "Ta", "Ta", "Ta", "Ta", "Ta", "Ta", "Ta", "Ta", "Ta", "Ta", "Ta", "Ta", "Ta", "Ta", "Ta", "B", "B", "B", "B", "B", "B", "B", "B", "B", "B", "B", "B", "B", "B", "B", "B", "Ta", "Ta", "Ta", "Ta", "Ta", "Ta", "Ta", "Ta"], "cartesian_positions_angstrom": [[-1.518, 6.549, -15.8], [-0.51, 3.539, -15.79], [-4.512, 5.546, -15.786], [-2.522, 9.56, -15.798], [-5.513, 8.541, -15.772], [-7.533, 4.561, -15.788], [-3.532, 2.554, -15.783], [1.472, 7.563, -15.77], [-6.512, 6.534, -14.997], [-3.51, 7.538, -15.015], [-1.531, 1.566, -14.996], [-0.529, 8.568, -15.01], [0.49, 5.562, -15.002], [-2.511, 4.549, -15.001], [-4.531, 10.542, -14.994], [-5.533, 3.553, -14.997], [-2.02, 8.053, -14.124], [-0.998, 5.06, -14.086], [-3.044, 11.047, -14.078], [-4.019, 4.05, -14.053], [-4.994, 7.008, -14.032], [1.982, 6.049, -14.034], [0.954, 9.098, -14.024], [-0.018, 2.05, -13.99], [1.011, 4.055, -13.214], [-2.967, 6.039, -13.179], [-1.078, 10.065, -13.168], [-1.999, 3.077, -13.186], [-6.042, 5.025, -13.184], [2.948, 8.05, -13.203], [-4.001, 8.99, -13.155], [-0.035, 7.108, -13.157], [-4.023, 4.048, -11.935], [-0.905, 4.982, -11.902], [-3.134, 11.132, -11.893], [-2.017, 8.049, -11.771], [-5.476, 8.172, -11.233], [1.434, 7.84, -11.213], [-1.993, 2.163, -10.229], [-6.002, 5.857, -10.178], [-1.972, 9.905, -9.781], [-2.019, 6.179, -9.772], [1.998, 6.005, -9.635], [-0.009, 2.006, -8.513], [-3.879, 2.052, -8.387], [-4.105, 5.974, -8.372], [-3.957, 10.008, -8.206], [-0.042, 6.014, -8.194], [-3.999, 4.006, -7.032], [-4.027, 7.961, -6.994], [0.033, 0.083, -7.052], [-0.037, 3.927, -7.051], [0.031, 8.068, -7.0], [-5.991, 4.017, -5.716], [1.963, 3.989, -5.72], [2.039, 8.02, -5.717], [-2.013, 3.989, -5.712], [-1.997, 8.007, -5.716], [-2.001, 10.005, -4.164], [-6.003, 6.003, -4.164], [2.001, 6.003, -4.164], [-2.001, 2.001, -4.164], [-2.001, 6.003, -4.164], [0.0, 10.005, -2.616], [-4.002, 6.003, -2.616], [-4.002, 10.005, -2.616], [0.0, 2.001, -2.616], [0.0, 6.003, -2.616], [-4.002, 4.002, -1.308], [-4.002, 8.004, -1.308], [0.0, 0.0, -1.308], [0.0, 4.002, -1.308], [0.0, 8.004, -1.308], [-6.003, 4.002, 0.0], [2.001, 4.002, 0.0], [2.001, 8.004, 0.0], [-2.001, 4.002, 0.0], [-2.001, 8.004, 0.0], [-2.001, 10.005, 1.549], [-6.003, 6.003, 1.549], [2.001, 6.003, 1.549], [-2.001, 2.001, 1.549], [-2.001, 6.003, 1.549], [0.0, 10.005, 3.098], [-4.002, 6.003, 3.098], [-4.002, 10.005, 3.098], [0.0, 2.001, 3.098], [0.0, 6.003, 3.098], [-4.002, 4.002, 4.406], [-4.002, 8.004, 4.406], [0.0, 0.0, 4.406], [0.0, 4.002, 4.406], [0.0, 8.004, 4.406], [-6.022, 4.033, 5.709], [2.02, 3.969, 5.707], [2.022, 7.958, 5.73], [-2.001, 4.0, 5.699], [-2.021, 8.052, 5.727], [-2.108, 6.019, 7.222], [-1.895, 1.984, 7.23], [2.136, 5.93, 7.286], [-2.129, 10.074, 7.289], [-6.003, 6.003, 7.309], [-0.007, 5.92, 8.61], [-3.994, 2.083, 8.624], [-4.027, 6.073, 8.916], [0.03, 1.93, 8.92], [-4.0, 9.998, 9.028], [0.004, 7.999, 9.733], [-0.188, 4.012, 10.024], [-3.826, 3.998, 10.037], [3.919, 7.974, 10.487], [-3.909, 8.018, 10.492], [-1.697, 7.435, 11.13], [1.709, 8.538, 11.132], [-2.0, 3.982, 11.805], [1.106, 5.117, 11.849], [-5.103, 2.849, 11.855], [-6.004, 5.986, 11.935], [-1.009, 6.015, 13.099], [-2.991, 1.951, 13.101], [-2.026, 8.917, 13.119], [2.023, 7.051, 13.121], [-5.006, 8.003, 13.118], [-4.016, 4.923, 13.104], [0.009, 3.04, 13.113], [-7.0, 3.96, 13.116], [-4.003, 9.986, 13.947], [0.001, 7.986, 13.974], [-3.023, 6.918, 13.943], [-0.978, 1.041, 13.944], [-6.004, 5.983, 13.981], [1.014, 5.02, 13.991], [-5.018, 2.94, 13.993], [-1.499, 7.468, 14.915], [1.5, 8.5, 14.918], [0.493, 1.501, 14.921], [2.528, 5.497, 14.941], [-4.495, 6.461, 14.919], [-2.528, 10.47, 14.941], [-0.454, 4.505, 14.92], [-3.551, 3.461, 14.918], [-1.517, 2.519, 15.654], [-2.485, 5.445, 15.657], [0.511, 6.498, 15.707], [-0.511, 9.47, 15.711], [-3.499, 8.459, 15.697], [3.502, 7.508, 15.702], [-5.517, 4.47, 15.696], [1.514, 3.494, 15.697], [-2.508, 10.482, 17.534], [-1.504, 7.469, 17.528], [1.503, 8.498, 17.528], [2.51, 5.486, 17.534], [-4.497, 6.471, 17.521], [-3.509, 3.48, 17.529], [-0.494, 4.486, 17.529], [0.493, 1.494, 17.517], [-3.499, 8.478, 18.289], [-2.5, 5.471, 18.288], [0.506, 6.486, 18.289], [1.51, 3.482, 18.28], [-5.512, 4.481, 18.282], [-0.506, 9.481, 18.29], [-1.504, 2.496, 18.289], [3.503, 7.491, 18.29], [-1.999, 8.979, 19.324], [-0.999, 5.978, 19.326], [2.002, 6.986, 19.322], [-4.996, 7.98, 19.325], [-4.005, 4.982, 19.326], [-3.005, 1.987, 19.325], [-0.004, 2.984, 19.324], [-7.007, 3.987, 19.321], [-2.999, 6.981, 20.087], [-2.004, 3.982, 20.087], [1.004, 4.982, 20.078], [-6.006, 5.984, 20.084], [-5.008, 2.982, 20.084], [0.002, 7.982, 20.078], [-1.004, 0.985, 20.078], [-3.997, 9.987, 20.081]]}}], "notes_on_the_results": {"notes": ["in cell 1 the two interfaces together are rich in the semiconductor's anions, as the search could choose among a face's endings and add atoms; a real contact with fewer to draw on could have another barrier", "the search could add or remove atoms at the chemical potentials given, as if from a reservoir, and the interface energy includes what that gained; had the two crystals been their only source, with pure elements left over or the alloy's proportions shifted, the same cells would give 1.84 J/m², or less if those elements reacted in turn", "along (001) this ordered alloy is a stack of pure planes, and the search tried only three of each face's four endings, so which parent compound's layer meets the contact, and a surplus of up to a plane, may come from that limit or from only a slight preference"]}, "run_times": ["structure search with the learned potential PET-MAD, 3 runs (180 to 194 atoms): 920 to 1,048 s each on 16 vCPUs (AMD EPYC).", "r²SCAN relaxation in our DFT code (182 atoms): 223 s on 16 vCPUs (AMD EPYC).", "r²SCAN single point in our DFT code (182 atoms): 1,251 s on 16 vCPUs (AMD EPYC)."]}